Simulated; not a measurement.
{"formula": "HfZrRh4Zn2", "space_group": "P4/mmm", "property": "plasma frequency and Fermi velocity", "method": {"name": "r²SCAN", "program": "The DFT code and BoltzTraP2 26.3.1", "known_error": "In our tests on 28 metals, its plasma frequencies missed the measured ones by 13% in the median and were mostly too high, most of all in the magnets Fe and FeSn, at 1.7 and 2.6 times the measured."}, "notes": ["BoltzTraP2 interpolated the bands from 396 irreducible k-points. The sums over the Fermi surface are at 300 K, without spin–orbit coupling. The plasma frequency is Drude's, unscreened. All electrons are taken to have one mean free path λ, which isn't calculated. Correlations that make electrons heavier are left out."], "structure": {"cell": {"a": 4.415, "c": 6.24}, "sites": [["Hf", "1a", 0, 0, 0], ["Zr", "1d", 0.5, 0.5, 0.5], ["Rh", "4i", 0, 0.5, 0.2482], ["Zn", "1b", 0, 0, 0.5], ["Zn", "1c", 0.5, 0.5, 0]], "relaxed_in": "r²SCAN", "starting_structure": "a calculated one from the Open Quantum Materials Database"}, "values": {"plasma_frequency_eV": 2.89, "rms_fermi_velocity_1e5_m_per_s": 5.38, "resistivity_times_mean_free_path_1e-16_ohm_m2": 34.5, "lowest_plasma_frequency_eV": 2.86, "highest_plasma_frequency_eV": 2.96, "resistivity_times_mean_free_path_along_best_axis_1e-16_ohm_m2": 32.5, "resistivity_times_mean_free_path_along_worst_axis_1e-16_ohm_m2": 35.7}, "ground_state": {"method": "r²SCAN", "program": "dft", "energy_above_hull_meV_per_atom": 0, "magnetic_order": "none"}, "notes_on_the_results": {"notes": ["The plasma frequency is 2.86 eV in the ab plane and 2.96 along c, with a root mean square of 2.89. On their own k-mesh, these sums have 0.17 states per eV and atom at the Fermi level.", "The resistivity times λ is 35.7 × 10⁻¹⁶ Ω m² in the ab plane and 32.5 along c, with a harmonic mean of 34.5."]}, "run_times": {"this_property": ["r²SCAN single point with band energies, 2 runs (8 atoms, 392 k-points): 14 s (bands at 72 k-points) and 15 s (bands at 168 k-points) on 4 vCPUs (AMD EPYC).", "r²SCAN single point with band energies, 3 runs (8 atoms, 392 k-points): from 9 s (bands at 396 k-points) to 14 s (bands at 320 k-points) on 16 vCPUs (AMD EPYC), summing to 36 s.", "BoltzTraP2, band interpolation and Boltzmann transport, 3 runs (8 atoms, 4 bands): from 7 s (72 irreducible k-points) to 8 s (396 irreducible k-points) on 4 vCPUs (AMD EPYC), summing to 23 s.", "Together these used 13 vCPU-minutes."]}}